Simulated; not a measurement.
{"formula": "Fr2MgSe2", "space_group": "Ibam", "property": "relaxed structure and formation energy", "method": {"name": "r²SCAN+rVV10", "program": "dft", "known_error": "On compounds with a large volume per atom in our tests, it missed measured formation enthalpies by 0.06 eV per atom and volumes by 1.7% on average."}, "notes": ["A learned potential took the relaxation's first steps, and DFT finished it. No distortion of lower symmetry was looked for, except any that an order of spins or orbitals brings, so the crystal may be unstable against one.", "The values with spin–orbit coupling rest on a further run, with no atom moved. All the others leave it out.", "The hull is built from a list of measured and predicted phases of these elements, in the same method. Most of those were relaxed by a learned potential and then loosely by DFT, which in a few left the potential's cell as it was.", "Our list of phases has no other structure of this formula, so none was compared.", "Nearly all the compounds of Fr from which the hull is built are copies of like elements' compounds, so a missing competing phase is likelier than usual.", "Francium has no stable isotope, so this crystal is radioactive.", "The gap in r²SCAN+rVV10 is typically 20 to 30% too narrow, by our tests."], "structure": {"cell": {"a": 7.675, "b": 14.605, "c": 6.799}, "sites": [["Fr", "8j", 0.1586, 0.3492, 0], ["Mg", "4a", 0, 0, 0.25], ["Se", "8j", 0.1792, 0.096, 0]], "relaxed_in": "r²SCAN+rVV10", "before_relaxation": {"source": "a guess, made by putting other elements into another crystal's structure, with its cell estimated from like compounds, by learned potentials and a fit to DFT's volumes", "space_group": "Ibam", "cell": {"a": 7.793, "b": 14.623, "c": 6.911}, "sites": [["Fr", "8j", 0.1566, 0.353, 0], ["Mg", "4a", 0, 0, 0.25], ["Se", "8j", 0.1786, 0.0983, 0]]}}, "values": {"formation_energy_eV_per_atom": -1.441, "energy_above_hull_meV_per_atom": 0, "band_gap_eV": 2.39, "gap_is_direct": false, "least_direct_gap_eV": 2.7, "density_g_per_cm3": 5.48, "volume_Å3_per_atom": 38.1, "magnetic_order": "none", "formation_energy_with_spin_orbit_eV_per_atom": -1.445, "band_gap_with_spin_orbit_eV": 2.39, "least_direct_gap_with_spin_orbit_eV": 2.68, "dimensions_of_bonding": 3, "is_polar": false, "nearest_neighbours_Å": {"Mg–Se": 2.6, "Fr–Se": 3.7}, "neighbours": {"Fr": "6 Se at 3.70 to 4.07 Å and 2 Mg at 3.82 Å", "Mg": "4 Se at 2.60 Å [MgSe₄ tetrahedron, angles 98 to 116°]", "Se": "2 Mg at 2.60 Å (82° apart) and 6 Fr at 3.70 to 4.07 Å"}, "shortest_distances_of_other_pairs_Å": {"Mg–Mg": 3.4}, "lowest_mixture_of_other_formulas": [{"formula": "Fr6MgSe4", "space_group": "P6_3mc", "share_of_atoms": 0.733, "formation_energy_eV_per_atom": -1.333, "structure_is_by_analogy": true}, {"formula": "MgSe", "space_group": "Fm-3m", "share_of_atoms": 0.267, "formation_energy_eV_per_atom": -1.473, "structure_is_from": "the Materials Project"}], "energy_above_that_mixture_meV_per_atom": -71}, "notes_on_the_results": {"notes": ["Through its 4 Se, Mg shares edges with 2 Mg. That count leaves out Fr.", "The formation energy is relative to bcc Fr (a calculated form, as the solid has never been made), hcp Mg and trigonal Se.", "The relaxed crystal is itself among the listed phases, one built by analogy with a form of Cs₂MgSe₂.", "No moments survive from a start with parallel spins.", "The band gap is indirect, from the zone-boundary point k = (0, 1, 0) to Γ. The least direct gap lies at Γ. Here k is in the reciprocal axes of the conventional cell."]}, "run_times": {"relaxation_and_ground_state": ["The learned potential PET-MAD, first guess at the structure, which DFT may not use (10 atoms): 12 s on 4 vCPUs (AMD EPYC).", "r²SCAN+rVV10 single point, 2 runs (10 atoms): 49 s (16 k-points) and 2.0 min (32 k-points, spin-polarised) on 4 vCPUs (Intel Xeon).", "r²SCAN+rVV10 relaxation (10 atoms, 32 k-points, 7 steps): 5.2 min on 4 vCPUs (Intel Xeon).", "r²SCAN+rVV10 relaxation (10 atoms, 120 k-points, 2 steps): 20 s on 16 vCPUs (AMD EPYC).", "r²SCAN+rVV10 single point with band energies (10 atoms, 32 k-points, bands at 60 k-points): 13 s on 16 vCPUs (AMD EPYC).", "r²SCAN+rVV10 single point with band energies (10 atoms, 32 k-points, bands at 16 k-points): 53 s on 4 vCPUs (Intel Xeon).", "r²SCAN+rVV10+SOC single point with band energies (10 atoms, 16 k-points, bands at 10 k-points): 67 s on 16 vCPUs (Intel Xeon).", "Together these used 63 vCPU-minutes."]}}